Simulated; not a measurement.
{"formula": "Cs2RbBiF6", "space_group": "Fm-3m", "property": "dielectric response", "method": {"name": "r²SCAN perturbation theory, at 0 K", "program": "dft", "known_error": "In our tests of r²SCAN on salts of Pb or Bi, without spin–orbit coupling, no electronic permittivity under 10 was compared with a measurement."}, "notes": ["The indices and the reflectance, at normal incidence, hold well below the gap and above the vibrations, and the polarisability is by Clausius and Mossotti's relation.", "Tensors have x along a and y in the plane of a and b, and a Born tensor is that of the atom at its site's listed position, with a row for each direction of the field.", "The listed frequencies are harmonic, at Γ and transverse, with each degenerate set given once, and a negative one is imaginary. Stability away from Γ wasn't calculated.", "The remaining notes are on the crystal's structure and ground state.", "A real form can lie above another if it is made at high pressure or temperature. DFT can also misrank two forms, as r²SCAN puts rutile above anatase, and hcp Co above bcc.", "Without spin–orbit coupling, the gap in r²SCAN of a compound of Pb, Bi or Po can be far wider than the real one, as it is in PbTe and Bi₂Te₃.", "With spin–orbit coupling a gap in r²SCAN is usually too narrow, so it needn't be nearer the real one than the gap without."], "structure": {"cell": {"a": 9.813}, "sites": [["Cs", "8c", 0.25, 0.25, 0.25], ["Rb", "4a", 0, 0, 0], ["Bi", "4b", 0.5, 0.5, 0.5], ["F", "24e", 0.2703, 0, 0]], "relaxed_in": "r²SCAN", "starting_structure": "a measured one from the Crystallography Open Database"}, "values": {"static_permittivity": null, "electronic_permittivity": 2.26, "ionic_permittivity": null, "refractive_index": 1.5, "principal_refractive_indices": [1.505, 1.505, 1.505], "birefringence": 0.0, "reflectance_below_the_gap": 0.041, "electronic_polarisability_Å3_per_formula_unit": 16.7, "static_permittivity_tensor": null, "electronic_permittivity_tensor": [[2.26, 0, 0], [0, 2.26, 0], [0, 0, 2.26]], "born_charges_e": [{"site": "Cs", "mean": 1.27}, {"site": "Rb", "mean": 1.34}, {"site": "Bi", "mean": 3.68}, {"site": "F", "mean": -1.26, "tensor": [[-2.2, 0, 0], [0, -0.79, 0], [0, 0, -0.79]]}], "infrared_active_frequencies_cm-1": [-47, 65, 134, 306], "permittivity_that_each_adds": null, "other_optical_frequencies_cm-1": [-77, 17, 24, 139, 379, 469], "highest_polar_longitudinal_frequency_cm-1": 396}, "ground_state": {"method": "r²SCAN", "program": "dft", "energy_above_hull_meV_per_atom": 19, "magnetic_order": "none"}, "notes_on_the_results": {"notes": ["The static permittivity is too unsure to count as a result. A vibration at Γ is imaginary, at 77i cm⁻¹, so in r²SCAN the crystal would distort, unless zero-point motion or heat holds it. The ions' response holds only at a minimum. Moving the atoms along the vibration at 77i cm⁻¹ would lower the space group to I4/m, R-3 or C2/m, or further, depending on how its components are combined. From the electrons and the real vibrations alone, the static permittivity would be 3.76. That leaves out a polar vibration that came out imaginary or at zero, so a real crystal's value may be far higher for a field along that vibration's dipole.", "The lowest optical vibration's kinetic energy is 100% F, and the highest one's 100% F.", "The structure's symmetry forbids piezoelectricity.", "The remaining notes are on the crystal's structure and ground state.", "The crystal lies 19 meV per atom above another structure of this formula, one from Alexandria in space group P2_1/c."]}, "run_times": {"this_property": ["r²SCAN DFPT Γ-point phonons, permittivity and Born charges with their ground state (10 atoms, 4×4×4 k-mesh, further k-points of its own for the field's response): 22 s on 16 vCPUs (AMD EPYC)."]}}